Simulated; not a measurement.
{"formula": "ScAl2", "space_group": "Fd-3m", "property": "the formation energy and the cohesive energy", "method": {"name": "the RPA on formation and cohesion, starting from the crystal as relaxed in r²SCAN", "program": "VASP 6.6.1", "as_run": ["VASP calculated the energy by the RPA, with exact exchange, on r²SCAN's orbitals, for the structure that r²SCAN relaxed, and moved no atom."], "by_quantity": ["formation energy, cohesive energy: RPA"], "in_general": "Exact exchange plus correlation in the random-phase approximation (RPA), on r²SCAN's orbitals, for the relaxed crystal, its elements and most free atoms, without vibrations. It takes metals and magnets. In our tests it missed 41 measured formation enthalpies by 0.05 eV per atom on average, and r²SCAN by 0.07. Twelve light insulators' cohesive energies were 0.1 to 0.4 eV per atom below the measurements in Goldzak et al. (2022). VASP gives the exchange and correlation energies. In a second check, our DFT code repeats them for the crystal and most elements, but no free atom. Our own scripts combine and extrapolate runs with several cutoffs, k-meshes, boxes and frozen cores.", "caveats": ["The error is judged from the changes with the k-mesh and from tests against a second program. The cohesive energy's error also has an allowance for the free atoms, which is largest, and partly a guess, for an open d shell. Both errors leave out the RPA's own error.", "The RPA's orbitals, r²SCAN's and not PBEsol's, were chosen here partly because they matched measured energies and volumes slightly better, in tests that may have included this crystal."]}, "notes": ["VASP calculated the energy by the RPA, with exact exchange, on r²SCAN's orbitals, for the structure that r²SCAN relaxed, and moved no atom.", "The exact exchange has a correction for the frozen outer core of Al, from separate runs with and without those shells in the valence.", "The error is judged from the changes with the k-mesh and from tests against a second program. The cohesive energy's error also has an allowance for the free atoms, which is largest, and partly a guess, for an open d shell. Both errors leave out the RPA's own error. Between two forms of one formula the elements cancel, which usually leaves an error of 0.01 to 0.025 eV per atom. The calculations went as far as 64 k-points for ScAl₂, with reduced cutoffs on the finest mesh."], "structure": {"origin_choice": 2, "cell": {"a": 7.556}, "sites": [["Sc", "8a", 0.125, 0.125, 0.125], ["Al", "16d", 0.5, 0.5, 0.5]], "relaxed_in": "r²SCAN", "starting_structure": "a calculated one from the Materials Project"}, "values": {"formation_energy_by_the_RPA_in_eV_per_atom": -0.5, "cohesive_energy_by_the_RPA_in_eV_per_atom": 3.96}, "notes_on_the_results": {"notes": ["Formation energy by the RPA: −0.50 ± 0.04 eV per atom, from hcp Sc (space group P6_3/mmc) and fcc Al (space group Fm-3m), whose energies were found beforehand. Solid Sc and Al are as r²SCAN+rVV10 relaxed them.", "r²SCAN itself gives a formation energy of −0.531 eV per atom. From the RPA's forms of the elements, without the false moments that it gives metallic Sc, it would give about −0.54.", "Cohesive energy by the RPA: 3.96 ± 0.10 eV per atom, from free atoms, without zero-point motion. For comparison, it gives 3.9 ± 0.3 for hcp Sc and 3.22 for fcc Al, in eV per atom.", "r²SCAN itself gives a cohesive energy of 4.27 eV per atom."], "on_the_method": {"uncertainty_of_the_calculation": {"formation energy": "0.04 eV per atom", "cohesive energy": "0.1 eV per atom"}}}, "run_times": {"this_calculation": ["Choice of k-meshes: 1 s on 4 vCPUs (AMD EPYC).", "VASP, r²SCAN ground state (6 atoms, 12×12×12 k-mesh): 79 s on 16 vCPUs (AMD EPYC).", "VASP, RPA@r²SCAN total energy with its ground state (6 atoms, 3×3×3 k-mesh, 460 eV cutoff, all bands, 307 eV response cutoff): 20 min on 32 vCPUs (AMD EPYC).", "VASP, EXX@r²SCAN energy with its ground state, 2 runs (6 atoms, 3×3×3 k-mesh): 30 s to 5.6 min each on 16 vCPUs (AMD EPYC).", "VASP, RPA@r²SCAN total energy at reduced cutoffs with its ground state, 3 runs (6 atoms, 380 eV cutoff, bands to 204 eV, 139 eV response cutoff): from 2.6 min (3×3×3 k-mesh) to 8.9 min (4×4×4 k-mesh) on 16 vCPUs (AMD EPYC), summing to 16 min.", "Together these used 17 vCPU-hours."]}}